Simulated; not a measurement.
{"formula": "Cs3NbSe4", "space_group": "Pnma", "property": "effective masses", "method": {"name": "r²SCAN+rVV10 without spin–orbit coupling or phonons, as the bare bands' conductivity masses, averaged over each edge's carriers at 300 K", "program": "The DFT code and BoltzTraP2 26.3.1", "known_error": "We have no test on bands as narrow as its holes', whose masses depend strongly on the functional, and whose real carriers often hop as small polarons, while in our tests the electrons' masses of 12 semiconductors were 8% off HSE06's."}, "notes": ["A carrier's mass is the harmonic mean over directions.", "The distance to the next band is the least at one k-point, among the states within 0.1 eV of the edge.", "The remaining notes are on the crystal's structure and ground state.", "The gap in r²SCAN+rVV10 is typically 20 to 30% too narrow, by our tests."], "caution": "The crystal's structure or ground state is in some doubt; see the notes after the results.", "structure": {"cell": {"a": 10.241, "b": 11.822, "c": 10.249}, "sites": [["Cs", "4c", 0.1449, 0.25, 0.093], ["Cs", "8d", 0.0462, 0.5398, 0.2935], ["Nb", "4c", 0.2205, 0.25, 0.5203], ["Se", "4c", 0.0029, 0.25, 0.4303], ["Se", "4c", 0.2058, 0.25, 0.7536], ["Se", "8d", 0.1672, 0.5817, 0.9532]], "relaxed_in": "r²SCAN+rVV10", "starting_structure": "a measured one from the Crystallography Open Database"}, "values": {"electron_mass_mₑ": 2.3, "electron_masses_by_direction_mₑ": {"along a": 1.6, "along c": 2.6, "along b": 3.3}, "electron_density_of_states_mass_mₑ": 2.4, "effective_density_of_conduction_states_at_300_K_per_cm3": 9.2e+19, "conduction_bottom_at": "Γ", "distance_to_the_next_conduction_band_eV": 0.0, "hole_mass_mₑ": 5.7, "hole_masses_by_direction_mₑ": {"along a": 3.8, "along b": 5.3, "along c": 14}, "hole_density_of_states_mass_mₑ": 5.5, "effective_density_of_valence_states_at_300_K_per_cm3": 3.3e+20, "valence_top_at": "Γ", "distance_to_the_next_valence_band_eV": 0.0}, "ground_state": {"method": "r²SCAN+rVV10", "program": "dft", "energy_above_hull_meV_per_atom": 0, "magnetic_order": "none"}, "notes_on_the_results": {"notes": ["The remaining notes are on the crystal's structure and ground state.", "Learned potentials relaxed some other structures of this formula and put them higher, and DFT didn't calculate them, so one may still be lower."]}, "run_times": {"this_property": ["r²SCAN+rVV10 single point with band energies, 6 runs (32 atoms, 8 k-points): from 23 s (bands at 16 k-points) to 3.4 min (bands at 178 k-points) on 16 vCPUs, summing to 11 min.", "r²SCAN+rVV10 single point with band energies (32 atoms, 8 k-points, bands at 1 k-point): 37 s on 4 vCPUs (Intel Xeon).", "BoltzTraP2, band interpolation and Boltzmann transport (32 atoms, 20 bands, 317 irreducible k-points): 7 s on 4 vCPUs (AMD EPYC).", "Together these used 3.1 vCPU-hours."]}}